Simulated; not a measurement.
{"reaction": "MoHCl3(thf)2 → MoCl2(thf)2 + HCl", "what": "Reductive elimination of H–Cl from trichlorohydridobis(tetrahydrofuran)molybdenum, in the gas", "ligands": {"thf": "tetrahydrofuran"}, "about": "Each species is calculated as one uncharged molecule in vacuum, in its lowest form found, whatever its form in a real solid, liquid or vapour. Molecules are chosen to fill series, and some have never been made.", "series": ["Reductive elimination of H–Cl from MoHCl3Z2 (Z neutral), in the gas"], "method": {"program": "The DFT code, in Gaussian basis sets, with all electrons and scalar relativity (X2C).", "structures": "Shapes, conformers and spins were searched with the learned potential OrbMol-v2. The lowest few of each spin were then relaxed in PBE0-D3(BJ), which also gave the harmonic vibrations. That used x2c-TZVPPall on C and H, and the energies' basis on other atoms.", "energies": "Single points on those structures, each with a search for lower electronic states, in x2c-TZVPPall (quadruple zeta from K on) with added diffuse functions, and with no counterpoise correction. Open shells are unrestricted, and so is a singlet where that lowers it. Each species has the spin that is lowest in ωB97M-V, which is the main method. ωB97M(2) is a double hybrid. Its second-order term can fail badly for a partly filled d shell, above all in the first row.", "thermal_terms": "An ideal gas at 1 bar, of rigid rotors with PBE0-D3(BJ)'s unscaled harmonic vibrations. The entropy of modes under about 100 cm⁻¹ is damped by Grimme's formula. Only one conformer counts, so entropies and free energies of floppy molecules are rough. All the methods share these terms, and the spin–orbit shift.", "charges_and_bond_orders": "Intrinsic charges and spin populations come from the DFT code's own form of intrinsic atomic orbitals, and bond orders are Wiberg–Mayer indices in similar orbitals.", "spin_orbit_coupling": "Its shift is that of self-consistent two-component PBE0, in a triple-zeta basis with spin–orbit core potentials on heavy atoms. A light degenerate radical has its first-order lowering instead, and a free F, Cl or Br atom has its hydride's shift plus that lowering (an atom's from the DFT code's built-in PBE atom)."}, "check_against_measurements": "This reaction counts as unchecked, as the check had too few cases like it. On 16 measured enthalpies of reductive elimination (of H2, CH4, SiH4 or a halogen, mostly from groups 13 and 14), ωB97M-V is off by a mean of 11 kJ/mol (3.7%), and passes the marks that were set beforehand.", "check_of_the_search": "Of 139 random reactions that were searched again, with 2.5 times the effort and other random starts, 0 of 263 species and 2 of 32 saddles came out over 4 kJ/mol lower. The largest fall in a barrier was 41 kJ/mol (13%). The reaction enthalpies moved by a mean of 0.1 kJ/mol (0.04%). That leaves out 1 whose repeat hadn't ended.", "products_less_reactants": {"enthalpy_at_298_K_kJ_per_mol": {"ωB97M-V": 92.9, "PBE0-D3(BJ)": 99.1, "r²SCAN-D4": 128.1, "ωB97M(2)": 103.3}, "agreement": "The 4 values agree on its sign. They span 35 kJ/mol, or 38% of ωB97M-V's.", "its_parts_kJ_per_mol": {"ωB97M-V electronic energy": 96.1, "spin–orbit shift": 0.0, "PBE0-D3(BJ) zero-point energy": -8.5, "heating to 298 K": 5.4}, "PBE0-D3(BJ)_entropy_at_298_K_J_per_mol_K": 164, "ωB97M-V_Gibbs_energy_at_1_bar_kJ_per_mol": {"298 K": 44, "500 K": 11, "700 K": -21}, "D3(BJ)_dispersion's_part_of_PBE0's_value_kJ_per_mol": 19.3}, "barrier": {"path": "One step, in the reactant's spin, in which a hydrogen moves from the centre to the ligand, which leaves. No other mechanism was searched, and one may be faster. No saddle in the product's spin was searched, nor the crossing to it, so the real rate may be higher or lower by powers of ten.", "search": "It's the lowest found in 32 tries with the learned potential OrbMol-v2, refined in PBE0-D3(BJ). It was followed downhill to both sides in PBE0-D3(BJ) too.", "check_against_measurements": "This reaction counts as unchecked, as the check had too few cases like it. A check on 9 measured activation energies (of β-hydride elimination from alkyls of B, Al and Ga, and of the decay of SiH4, Si2H6 and GeH4) missed its marks, as only 5 gave a saddle in PBE0. With ωB97M-V added for such saddles, 9 of the same cases give one, and ωB97M-V is off by a mean of 10 kJ/mol (6.3%), and most on Si2H6, whose saddle lies under its products. Its changes between like molecules are 83% off, and too few are clear for a verdict.", "notes": ["The saddle is a triplet, and leads to products of that spin or to their complex. Reaching the quintet product needs a change of spin, and a saddle in that spin may lie lower."], "from_the_separate_reactants_to_the_saddle_without_tunnelling": {"enthalpy_at_298_K_kJ_per_mol": {"ωB97M-V": 175.6, "PBE0-D3(BJ)": 191.9, "r²SCAN-D4": 220.3, "ωB97M(2)": 191.1}, "agreement": "The 4 values agree on its sign. They span 45 kJ/mol, or 25% of ωB97M-V's.", "its_parts_kJ_per_mol": {"ωB97M-V electronic energy": 182.9, "spin–orbit shift": -0.3, "PBE0-D3(BJ) zero-point energy": -9.8, "heating to 298 K": 2.8}, "PBE0-D3(BJ)_entropy_at_298_K_J_per_mol_K": 26, "ωB97M-V_Gibbs_energy_at_1_bar_kJ_per_mol": {"298 K": 168, "500 K": 165, "700 K": 163}, "D3(BJ)_dispersion's_part_of_PBE0's_value_kJ_per_mol": 0.1}, "saddle_in_PBE0-D3(BJ)": {"imaginary_wavenumber_cm⁻¹": 638, "breaking": [{"bond": "Mo–H", "length_Å": 2.051, "order": 0.13}, {"bond": "Mo–Cl", "length_Å": 2.573, "order": 0.35}], "forming": [{"bond": "Cl–H", "length_Å": 1.39, "order": 0.67}], "moving_hydrogen's_intrinsic_charge_e": 0.2, "centre's_intrinsic_charge_e": 0.79, "atoms_Å": "Mo 0.000 0.000 0.000; H 0.798 1.058 1.565; Cl 0.649 2.363 -0.022; Cl -0.873 -2.219 0.106; Cl 0.276 0.225 2.549; C 3.827 -1.731 -1.374; C 4.303 -1.139 -0.050; C 3.196 -0.161 0.311; O 2.036 -0.601 -0.428; C 2.335 -1.803 -1.160; H 4.263 -2.706 -1.587; H 4.061 -1.060 -2.204; H 5.272 -0.649 -0.124; H 4.377 -1.925 0.704; H 2.950 -0.166 1.372; H 3.400 0.863 -0.003; H 2.033 -2.665 -0.561; H 1.735 -1.786 -2.069; C -1.385 0.027 -4.225; C 0.109 0.261 -4.420; C 0.519 0.782 -3.062; O -0.296 0.039 -2.139; C -1.461 -0.498 -2.804; H -1.927 0.971 -4.315; H -1.808 -0.676 -4.942; H 0.333 0.967 -5.218; H 0.620 -0.680 -4.638; H 0.306 1.846 -2.937; H 1.560 0.605 -2.796; H -2.345 -0.167 -2.258; H -1.400 -1.584 -2.736"}}, "rates": {"method": "Transition-state theory for this one path, with no tunnelling or recrossing. It's capped where the step or its reverse would outrun the collisions of hard spheres 5 Å across. No saddle in the product's spin was searched, nor the crossing to it, so the real rate may be higher or lower by powers of ten. It's the forward rate alone, in the high-pressure limit, so a small molecule at a reactor's pressure can be far slower, and a surface far faster. The rates aren't checked against measurements, and an error of 10 kJ/mol changes one 8-fold at 300 °C. The methods share their entropies, whose error can be tenfold too, and isn't in the spread.", "200 °C": {"log10_of_the_rate_per_s": {"ωB97M-V": -5.3, "PBE0-D3(BJ)": -7.1, "r²SCAN-D4": -10.2, "ωB97M(2)": -7.0}, "spread_across_methods_in_powers_of_ten": 4.9, "in_ωB97M-V": {"set_by": "the saddle", "ΔH_kJ_per_mol": 175, "log10_of_the_prefactor_of_exp(−ΔH/RT)_per_s": 14.1}}, "300 °C": {"log10_of_the_rate_per_s": {"ωB97M-V": -1.9, "PBE0-D3(BJ)": -3.4, "r²SCAN-D4": -6.0, "ωB97M(2)": -3.3}, "spread_across_methods_in_powers_of_ten": 4.1, "in_ωB97M-V": {"set_by": "the saddle", "ΔH_kJ_per_mol": 175, "log10_of_the_prefactor_of_exp(−ΔH/RT)_per_s": 14.0}}, "400 °C": {"log10_of_the_rate_per_s": {"ωB97M-V": 0.4, "PBE0-D3(BJ)": -0.8, "r²SCAN-D4": -3.0, "ωB97M(2)": -0.8}, "spread_across_methods_in_powers_of_ten": 3.5, "in_ωB97M-V": {"set_by": "the saddle", "ΔH_kJ_per_mol": 174, "log10_of_the_prefactor_of_exp(−ΔH/RT)_per_s": 14.0}}}, "species": [{"species": "MoHCl3(thf)2", "name": "trichlorohydridobis(tetrahydrofuran)molybdenum", "formula": "C8H17Cl3MoO2", "spin": "triplet", "⟨S²⟩_in_ωB97M-V": 2.014, "spins_tried": ["singlet", "triplet"], "electronic_energies_of_other_low_spins_over_this_one_kJ_per_mol": {"broken-symmetry singlet (a mixture of spins, with ⟨S²⟩ = 0.85 in ωB97M-V)": {"ωB97M-V": 42.7, "PBE0-D3(BJ)": 44.5, "r²SCAN-D4": 50.0, "ωB97M(2)": 42.0}}, "starts_relaxed": {"by the learned potential": 66, "by DFT, until clearly higher": 5}, "in_PBE0-D3(BJ)": {"bonds_to_the_centre": [{"ligand": "H", "count": 1, "distances_Å": {"Mo–H": 1.675}, "bond_order": 0.82, "relaxed_force_constant_N_per_m": 211, "ligand's_intrinsic_charge_e": -0.19}, {"ligand": "Cl", "count": 2, "distances_Å": {"Mo–Cl": 2.297}, "bond_order": 0.84, "relaxed_force_constant_N_per_m": 198, "ligand's_intrinsic_charge_e": -0.41}, {"ligand": "Cl", "count": 1, "distances_Å": {"Mo–Cl": 2.325}, "bond_order": 0.79, "relaxed_force_constant_N_per_m": 186, "ligand's_intrinsic_charge_e": -0.42}, {"ligand": "thf", "count": 1, "distances_Å": {"Mo–O": 2.259}, "bond_order": 0.27, "relaxed_force_constant_N_per_m": 81, "ligand's_intrinsic_charge_e": 0.15}, {"ligand": "thf", "count": 1, "distances_Å": {"Mo–O": 2.271}, "bond_order": 0.27, "relaxed_force_constant_N_per_m": 78, "ligand's_intrinsic_charge_e": 0.15}], "angles_degrees": {"Cl–Mo–Cl": [93, 109, 110], "Cl–Mo–H": [98, 101, 138], "Cl–Mo–O": [80, 82, 83, 168, 171], "H–Mo–O": [72], "O–Mo–O": [99]}, "centre's_charge_e": {"intrinsic": 1.13, "Bader": 1.89}, "centre's_intrinsic_spin_population": 1.9, "dipole_moment_D": 6.79, "highest_filled_level_eV": -6.04, "orbital_gap_eV": 3.47, "zero_point_energy_kJ_per_mol": 658.2, "entropy_at_298_K_J_per_mol_K": 585, "strongest_harmonic_infrared_bands_[cm⁻¹,km/mol]": [[359, 164], [900, 202], [1079, 104], [1947, 131], [3067, 84]], "atoms_Å": "Mo 0.000 0.000 0.000; H 0.102 -1.339 -1.001; Cl -2.276 0.299 0.077; Cl 0.038 -1.087 2.022; Cl 1.036 2.070 0.207; C 3.926 -2.188 -0.088; C 3.991 -1.387 1.204; C 3.123 -0.186 0.890; O 2.161 -0.651 -0.093; C 2.479 -2.003 -0.480; H 4.183 -3.239 0.040; H 4.587 -1.759 -0.844; H 5.002 -1.095 1.486; H 3.555 -1.960 2.025; H 2.578 0.192 1.751; H 3.681 0.630 0.431; H 1.822 -2.684 0.066; H 2.281 -2.091 -1.547; C -1.835 0.710 -3.915; C -1.047 2.011 -3.917; C -0.539 2.066 -2.495; O -0.262 0.689 -2.149; C -0.973 -0.191 -3.055; H -2.807 0.858 -3.440; H -1.996 0.294 -4.909; H -1.651 2.882 -4.166; H -0.213 1.958 -4.621; H -1.296 2.448 -1.806; H 0.381 2.627 -2.363; H -1.549 -0.899 -2.466; H -0.220 -0.729 -3.636"}}, {"species": "MoCl2(thf)2", "name": "dichlorobis(tetrahydrofuran)molybdenum", "formula": "C8H16Cl2MoO2", "spin": "quintet", "⟨S²⟩_in_ωB97M-V": 6.008, "spins_tried": ["singlet", "triplet", "quintet"], "electronic_energies_of_other_low_spins_over_this_one_kJ_per_mol": {"broken-symmetry triplet (a mixture of spins, with ⟨S²⟩ = 2.77 in ωB97M-V)": {"ωB97M-V": 80.6, "PBE0-D3(BJ)": 84.7, "r²SCAN-D4": 76.0, "ωB97M(2)": 88.1}}, "starts_relaxed": {"by the learned potential": 74, "by DFT, until clearly higher": 10}, "in_PBE0-D3(BJ)": {"bonds_to_the_centre": [{"ligand": "Cl", "count": 2, "distances_Å": {"Mo–Cl": 2.403}, "bond_order": 0.58, "relaxed_force_constant_N_per_m": 151, "ligand's_intrinsic_charge_e": -0.61}, {"ligand": "thf", "count": 2, "distances_Å": {"Mo–O": 2.171}, "bond_order": 0.34, "relaxed_force_constant_N_per_m": 129, "ligand's_intrinsic_charge_e": 0.17}], "angles_degrees": {"Cl–Mo–Cl": [180], "Cl–Mo–O": [90], "O–Mo–O": [180]}, "centre's_charge_e": {"intrinsic": 0.87, "Bader": 1.33}, "centre's_intrinsic_spin_population": 3.86, "dipole_moment_D": 0.02, "highest_filled_level_eV": -5.08, "orbital_gap_eV": 4.21, "zero_point_energy_kJ_per_mol": 631.7, "entropy_at_298_K_J_per_mol_K": 563, "strongest_harmonic_infrared_bands_[cm⁻¹,km/mol]": [[345, 91], [907, 269], [1078, 137], [3073, 70], [3136, 56]], "atoms_Å": "Mo 0.000 0.000 0.000; Cl -1.310 -1.640 -1.171; Cl 1.303 1.645 1.172; C 1.546 2.158 -3.575; C 0.101 1.941 -4.005; C -0.334 0.810 -3.101; O 0.409 1.013 -1.876; C 1.460 1.988 -2.075; H 2.192 1.393 -4.012; H 1.938 3.136 -3.851; H -0.003 1.682 -5.058; H -0.492 2.838 -3.812; H -1.393 0.806 -2.853; H -0.070 -0.172 -3.496; H 2.364 1.605 -1.607; H 1.168 2.905 -1.563; C -0.101 -1.945 4.004; C -1.545 -2.161 3.572; C -1.457 -1.991 2.072; O -0.405 -1.018 1.874; C 0.336 -0.814 3.101; H 0.493 -2.841 3.812; H 0.002 -1.685 5.058; H -1.938 -3.139 3.847; H -2.192 -1.396 4.008; H -2.361 -1.607 1.603; H -1.167 -2.909 1.560; H 1.396 -0.809 2.855; H 0.070 0.168 3.495"}}, {"species": "HCl", "name": "hydrogen chloride", "formula": "HCl", "smiles": "Cl", "spin": "singlet"}], "run_times": ["search over shapes, conformers and spins, with the learned potential OrbMol-v2, 3 runs (2 to 31 atoms): 9 to 487 s each on 4 vCPUs (AMD EPYC).", "PBE0-D3(BJ) relaxations and vibrations, in the DFT code, 2 runs (29 to 31 atoms): 2,364 to 3,827 s each on 16 vCPUs (AMD EPYC).", "single points in four functionals, with PBE0's charges and bond orders, in the DFT code, 5 runs (29 to 31 atoms): 139 to 776 s each on 16 vCPUs (AMD EPYC).", "PBE0-D3(BJ) relaxations and vibrations, in the DFT code (2 atoms): 4 s on 4 vCPUs (AMD EPYC).", "single points in four functionals, with PBE0's charges and bond orders, in the DFT code (2 atoms): 8 s on 4 vCPUs (AMD EPYC).", "PBE0 single points without and with spin–orbit coupling, in the DFT code, 2 runs (31 atoms): 167 to 414 s each on 16 vCPUs (AMD EPYC).", "PBE0 single points without and with spin–orbit coupling, in the DFT code (29 atoms): 168 s on 8 vCPUs (AMD EPYC).", "PBE0 single points without and with spin–orbit coupling, in the DFT code (2 atoms): 3 s on 4 vCPUs (AMD EPYC).", "search for the saddle point, with the learned potential OrbMol-v2 (31 atoms): 732 s on 4 vCPUs (AMD EPYC).", "PBE0-D3(BJ) saddle search and vibrations, in the DFT code (31 atoms): 4,017 s on 16 vCPUs (AMD EPYC)."]}